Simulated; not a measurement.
{"material": "amorphous Be₂Ta₂O₇ on 4H-SiC", "family": "amorphous insulators on GaN and silicon carbide", "design": {"channel": "4H-SiC", "host": "Be", "guest": "Ta", "share": 0.5, "nitrogen": 0}, "what": "one periodic stack of amorphous Be₂Ta₂O₇ and 4H-SiC(0001), with two interfaces", "formula": "Be20Ta20C120H24O82Si120", "method": "Quenched from the melt with the learned potential PET-MAD, and partly relaxed in r²SCAN with the channel's inner planes held. The barriers use this stack's line-up, HSE06 edges for the channel, and dielectric-dependent PBE0 edges for the vibrating glass. The channel is two mirrored halves, whose backs are capped with hydrogen and face each other across a gap.", "check_against_measurements": {"summary": "Barriers for holes were compared with 18 photoemission values from three groups, mostly of simple oxides on GaN. A change of insulator within one group's values was 0.63 eV off, against 1.03 eV for predicting no change, but among the metal oxides alone it was hardly better than predicting no change. Barriers for electrons failed the same check (1.6 eV off, no better than no change), and oxynitrides, the interface's own dipole and the other properties are unchecked.", "properties": {"barrier for holes": {"bar": "missed, with an error in a change of 0.63 eV, where 0.5 was allowed and predicting no change gives 1.03", "least_change_taken_as_resolved": "0.65 eV"}}, "failed": {"barrier for electrons": "an error in a change of 1.63 eV, against a bar of 0.50 and 1.60 for predicting no change"}}, "known_limit": "Against 12 measured cases on GaN and SiC, ten of this method's conduction edges were within about 0.8 eV, as often high as low. MgO's was about 3 eV too low, and that of an oxide of Al and Ti 1.5 eV too high. So a change in the barrier for electrons between insulators was no better than predicting none.", "caveats": ["By our own rule, a cell is partly crystallised if its cations' strongest Bragg peak is over half a perfect crystal's. Glassy ones have 0.15 to 0.4 of it, and some lie between.", "The hybrid's gaps of these glasses can miss those of real films by about 2 eV either way. Silica's is 9.9 eV against a measured 8.9 (Afanas'ev and Stesmans, 2000), and MgO's barriers on GaN are 2.3 eV for holes and 0.1 for electrons, against a measured 1.2 and 2.8 (Supardan and colleagues, 2019)."], "quench_ps": 14.4, "partly_crystallised": false, "strongest_bragg_peak_of_the_cations": 0.193, "barriers_ev": {"electrons": 0.448, "holes": 2.615}, "r2scan_gap_at_one_k_point_ev": 2.561, "largest_force_left_ev_angstrom": 0.305, "structure_from_learned_potential": {"lattice_angstrom": [[9.228, 5.328, 0.0], [-9.228, 5.328, 0.0], [0.0, 0.0, 45.313]], "sites_fractional": [["Si", 0.0082, 0.5009, 0.6054], ["Si", 0.1657, 0.8368, 0.6045], ["Si", 0.0022, 0.0046, 0.604], ["Si", 0.1664, 0.3307, 0.6065], ["Si", 0.338, 0.6632, 0.6066], ["Si", 0.3315, 0.1681, 0.6034], ["Si", 0.5064, 0.5018, 0.6037], ["Si", 0.6694, 0.8384, 0.6035], ["Si", 0.4933, 0.0023, 0.6065], ["Si", 0.6716, 0.336, 0.6068], ["Si", 0.8374, 0.6688, 0.6036], ["Si", 0.8295, 0.1647, 0.6065], ["C", 0.172, 0.6696, 0.592], ["C", 0.3315, 0.0014, 0.5903], ["C", 0.1682, 0.1702, 0.5896], ["C", 0.3348, 0.4968, 0.5913], ["C", 0.4991, 0.8359, 0.5922], ["C", 0.5046, 0.3338, 0.5915], ["C", 0.6701, 0.6701, 0.5904], ["C", 0.8344, 0.0039, 0.5905], ["C", 0.6648, 0.167, 0.5925], ["C", 0.8378, 0.5002, 0.5915], ["C", 0.9998, 0.8352, 0.5901], ["C", 0.9994, 0.3304, 0.5921], ["Si", 0.1678, 0.6671, 0.5499], ["Si", 0.333, 1.0, 0.5491], ["Si", 0.1669, 0.1678, 0.5489], ["Si", 0.333, 0.4989, 0.5496], ["Si", 0.4992, 0.8339, 0.5499], ["Si", 0.501, 0.3333, 0.5495], ["Si", 0.6673, 0.6675, 0.5489], ["Si", 0.8337, 0.0013, 0.5492], ["Si", 0.6662, 0.1668, 0.55], ["Si", 0.8342, 0.4995, 0.5496], ["Si", 0.9999, 0.8336, 0.549], ["Si", 0.9997, 0.3323, 0.5499], ["C", 0.1667, 0.5, 0.5354], ["C", 0.3333, 0.8333, 0.5354], ["C", 0.1667, 1.0, 0.5354], ["C", 0.3333, 0.3333, 0.5354], ["C", 0.5, 0.6667, 0.5354], ["C", 0.5, 0.1667, 0.5354], ["C", 0.6667, 0.5, 0.5354], ["C", 0.8333, 0.8333, 0.5354], ["C", 0.6667, 1.0, 0.5354], ["C", 0.8333, 0.3333, 0.5354], ["C", 0.0, 0.6667, 0.5354], ["C", 0.0, 0.1667, 0.5354], ["Si", 0.1667, 0.5, 0.4936], ["Si", 0.3333, 0.8333, 0.4936], ["Si", 0.1667, 1.0, 0.4936], ["Si", 0.3333, 0.3333, 0.4936], ["Si", 0.5, 0.6667, 0.4936], ["Si", 0.5, 0.1667, 0.4936], ["Si", 0.6667, 0.5, 0.4936], ["Si", 0.8333, 0.8333, 0.4936], ["Si", 0.6667, 1.0, 0.4936], ["Si", 0.8333, 0.3333, 0.4936], ["Si", 0.0, 0.6667, 0.4936], ["Si", 0.0, 0.1667, 0.4936], ["C", 0.1667, 0.6667, 0.4797], ["C", 0.3333, 0.0, 0.4797], ["C", 0.1667, 0.1667, 0.4797], ["C", 0.3333, 0.5, 0.4797], ["C", 0.5, 0.8333, 0.4797], ["C", 0.5, 0.3333, 0.4797], ["C", 0.6667, 0.6667, 0.4797], ["C", 0.8333, 0.0, 0.4797], ["C", 0.6667, 0.1667, 0.4797], ["C", 0.8333, 0.5, 0.4797], ["C", 0.0, 0.8333, 0.4797], ["C", 0.0, 0.3333, 0.4797], ["Si", 0.1667, 0.6667, 0.4381], ["Si", 0.3333, 0.0, 0.4381], ["Si", 0.1667, 0.1667, 0.4381], ["Si", 0.3333, 0.5, 0.4381], ["Si", 0.5, 0.8333, 0.4381], ["Si", 0.5, 0.3333, 0.4381], ["Si", 0.6667, 0.6667, 0.4381], ["Si", 0.8333, 0.0, 0.4381], ["Si", 0.6667, 0.1667, 0.4381], ["Si", 0.8333, 0.5, 0.4381], ["Si", 0.0, 0.8333, 0.4381], ["Si", 0.0, 0.3333, 0.4381], ["C", 1.0, 0.5, 0.4243], ["C", 0.1667, 0.8333, 0.4243], ["C", 0.0, 0.0, 0.4243], ["C", 0.1667, 0.3333, 0.4243], ["C", 0.3333, 0.6667, 0.4243], ["C", 0.3333, 0.1667, 0.4243], ["C", 0.5, 0.5, 0.4243], ["C", 0.6667, 0.8333, 0.4243], ["C", 0.5, 1.0, 0.4243], ["C", 0.6667, 0.3333, 0.4243], ["C", 0.8333, 0.6667, 0.4243], ["C", 0.8333, 0.1667, 0.4243], ["Si", 1.0, 0.5, 0.3825], ["Si", 0.1667, 0.8333, 0.3825], ["Si", 0.0, 0.0, 0.3825], ["Si", 0.1667, 0.3333, 0.3825], ["Si", 0.3333, 0.6667, 0.3825], ["Si", 0.3333, 0.1667, 0.3825], ["Si", 0.5, 0.5, 0.3825], ["Si", 0.6667, 0.8333, 0.3825], ["Si", 0.5, 1.0, 0.3825], ["Si", 0.6667, 0.3333, 0.3825], ["Si", 0.8333, 0.6667, 0.3825], ["Si", 0.8333, 0.1667, 0.3825], ["C", 0.1667, 0.6667, 0.3686], ["C", 0.3333, 0.0, 0.3686], ["C", 0.1667, 0.1667, 0.3686], ["C", 0.3333, 0.5, 0.3686], ["C", 0.5, 0.8333, 0.3686], ["C", 0.5, 0.3333, 0.3686], ["C", 0.6667, 0.6667, 0.3686], ["C", 0.8333, 0.0, 0.3686], ["C", 0.6667, 0.1667, 0.3686], ["C", 0.8333, 0.5, 0.3686], ["C", 0.0, 0.8333, 0.3686], ["C", 0.0, 0.3333, 0.3686], ["H", 0.1667, 0.6667, 0.345], ["H", 0.3333, 0.0, 0.345], ["H", 0.1667, 0.1667, 0.345], ["H", 0.3333, 0.5, 0.345], ["H", 0.5, 0.8333, 0.345], ["H", 0.5, 0.3333, 0.345], ["H", 0.6667, 0.6667, 0.345], ["H", 0.8333, 0.0, 0.345], ["H", 0.6667, 0.1667, 0.345], ["H", 0.8333, 0.5, 0.345], ["H", 0.0, 0.8333, 0.345], ["H", 0.0, 0.3333, 0.345], ["Si", 0.9975, 0.503, 0.0031], ["Si", 0.1622, 0.8339, 0.0022], ["Si", 0.9999, 0.0077, 0.9976], ["Si", 0.159, 0.3365, 0.9996], ["Si", 0.3339, 0.6714, 0.9994], ["Si", 0.3302, 0.1716, 0.002], ["Si", 0.4967, 0.5021, 1.0], ["Si", 0.6626, 0.8349, 0.9977], ["Si", 0.4992, 0.0028, 0.0003], ["Si", 0.662, 0.3386, 0.9989], ["Si", 0.8338, 0.6669, 0.9988], ["Si", 0.8334, 0.1748, 0.9982], ["C", 0.1668, 0.6703, 0.0144], ["C", 0.3312, 0.0023, 0.0139], ["C", 0.1644, 0.1715, 0.0138], ["C", 0.3299, 0.5025, 0.0131], ["C", 0.4995, 0.8372, 0.0137], ["C", 0.497, 0.3361, 0.0143], ["C", 0.6668, 0.6694, 0.0125], ["C", 0.8304, 0.0032, 0.0117], ["C", 0.6641, 0.1708, 0.0124], ["C", 0.8294, 0.5014, 0.0144], ["C", 0.9969, 0.8372, 0.0129], ["C", 0.997, 0.3365, 0.0154], ["Si", 0.1673, 0.6673, 0.056], ["Si", 0.3332, 0.0003, 0.0559], ["Si", 0.166, 0.1677, 0.0554], ["Si", 0.3326, 0.5003, 0.0551], ["Si", 0.5005, 0.8342, 0.0554], ["Si", 0.4997, 0.3341, 0.0558], ["Si", 0.6672, 0.6676, 0.0548], ["Si", 0.8327, 0.0005, 0.0543], ["Si", 0.6666, 0.1676, 0.0549], ["Si", 0.8319, 0.4998, 0.0558], ["Si", 0.9988, 0.8341, 0.0552], ["Si", 0.9994, 0.3332, 0.056], ["C", 0.1667, 0.5, 0.0693], ["C", 0.3333, 0.8333, 0.0693], ["C", 0.1667, 1.0, 0.0693], ["C", 0.3333, 0.3333, 0.0693], ["C", 0.5, 0.6667, 0.0693], ["C", 0.5, 0.1667, 0.0693], ["C", 0.6667, 0.5, 0.0693], ["C", 0.8333, 0.8333, 0.0693], ["C", 0.6667, 1.0, 0.0693], ["C", 0.8333, 0.3333, 0.0693], ["C", 0.0, 0.6667, 0.0693], ["C", 0.0, 0.1667, 0.0693], ["Si", 0.1667, 0.5, 0.1111], ["Si", 0.3333, 0.8333, 0.1111], ["Si", 0.1667, 1.0, 0.1111], ["Si", 0.3333, 0.3333, 0.1111], ["Si", 0.5, 0.6667, 0.1111], ["Si", 0.5, 0.1667, 0.1111], ["Si", 0.6667, 0.5, 0.1111], ["Si", 0.8333, 0.8333, 0.1111], ["Si", 0.6667, 1.0, 0.1111], ["Si", 0.8333, 0.3333, 0.1111], ["Si", 0.0, 0.6667, 0.1111], ["Si", 0.0, 0.1667, 0.1111], ["C", 0.1667, 0.6667, 0.125], ["C", 0.3333, 0.0, 0.125], ["C", 0.1667, 0.1667, 0.125], ["C", 0.3333, 0.5, 0.125], ["C", 0.5, 0.8333, 0.125], ["C", 0.5, 0.3333, 0.125], ["C", 0.6667, 0.6667, 0.125], ["C", 0.8333, 0.0, 0.125], ["C", 0.6667, 0.1667, 0.125], ["C", 0.8333, 0.5, 0.125], ["C", 0.0, 0.8333, 0.125], ["C", 0.0, 0.3333, 0.125], ["Si", 0.1667, 0.6667, 0.1667], ["Si", 0.3333, 0.0, 0.1667], ["Si", 0.1667, 0.1667, 0.1667], ["Si", 0.3333, 0.5, 0.1667], ["Si", 0.5, 0.8333, 0.1667], ["Si", 0.5, 0.3333, 0.1667], ["Si", 0.6667, 0.6667, 0.1667], ["Si", 0.8333, 0.0, 0.1667], ["Si", 0.6667, 0.1667, 0.1667], ["Si", 0.8333, 0.5, 0.1667], ["Si", 0.0, 0.8333, 0.1667], ["Si", 0.0, 0.3333, 0.1667], ["C", 1.0, 0.5, 0.1805], ["C", 0.1667, 0.8333, 0.1805], ["C", 0.0, 0.0, 0.1805], ["C", 0.1667, 0.3333, 0.1805], ["C", 0.3333, 0.6667, 0.1805], ["C", 0.3333, 0.1667, 0.1805], ["C", 0.5, 0.5, 0.1805], ["C", 0.6667, 0.8333, 0.1805], ["C", 0.5, 1.0, 0.1805], ["C", 0.6667, 0.3333, 0.1805], ["C", 0.8333, 0.6667, 0.1805], ["C", 0.8333, 0.1667, 0.1805], ["Si", 1.0, 0.5, 0.2223], ["Si", 0.1667, 0.8333, 0.2223], ["Si", 0.0, 0.0, 0.2223], ["Si", 0.1667, 0.3333, 0.2223], ["Si", 0.3333, 0.6667, 0.2223], ["Si", 0.3333, 0.1667, 0.2223], ["Si", 0.5, 0.5, 0.2223], ["Si", 0.6667, 0.8333, 0.2223], ["Si", 0.5, 1.0, 0.2223], ["Si", 0.6667, 0.3333, 0.2223], ["Si", 0.8333, 0.6667, 0.2223], ["Si", 0.8333, 0.1667, 0.2223], ["C", 0.1667, 0.6667, 0.2362], ["C", 0.3333, 0.0, 0.2362], ["C", 0.1667, 0.1667, 0.2362], ["C", 0.3333, 0.5, 0.2362], ["C", 0.5, 0.8333, 0.2362], ["C", 0.5, 0.3333, 0.2362], ["C", 0.6667, 0.6667, 0.2362], ["C", 0.8333, 0.0, 0.2362], ["C", 0.6667, 0.1667, 0.2362], ["C", 0.8333, 0.5, 0.2362], ["C", 0.0, 0.8333, 0.2362], ["C", 0.0, 0.3333, 0.2362], ["H", 0.1667, 0.6667, 0.2598], ["H", 0.3333, 0.0, 0.2598], ["H", 0.1667, 0.1667, 0.2598], ["H", 0.3333, 0.5, 0.2598], ["H", 0.5, 0.8333, 0.2598], ["H", 0.5, 0.3333, 0.2598], ["H", 0.6667, 0.6667, 0.2598], ["H", 0.8333, 0.0, 0.2598], ["H", 0.6667, 0.1667, 0.2598], ["H", 0.8333, 0.5, 0.2598], ["H", 0.0, 0.8333, 0.2598], ["H", 0.0, 0.3333, 0.2598], ["O", 0.6974, 0.5607, 0.6892], ["Ta", 0.2994, 0.252, 0.777], ["O", 0.9304, 0.294, 0.8057], ["O", 0.4766, 0.3283, 0.9076], ["O", 0.479, 0.7927, 0.8407], ["O", 0.2541, 0.7694, 0.8603], ["O", 0.0922, 0.9386, 0.8523], ["O", 0.841, 0.6591, 0.6401], ["O", 0.4844, 0.5378, 0.7456], ["O", 0.8493, 0.2056, 0.9632], ["O", 0.0016, 0.4772, 0.7593], ["O", 0.9843, 0.6612, 0.8525], ["O", 0.0677, 0.2162, 0.913], ["Be", 0.0567, 0.1741, 0.9463], ["O", 0.5095, 0.3274, 0.8496], ["Ta", 0.9442, 0.7928, 0.831], ["O", 0.7842, 0.798, 0.8486], ["O", 0.4701, 0.0138, 0.6423], ["Be", 0.7514, 0.2552, 0.6656], ["O", 0.7426, 0.7775, 0.7399], ["O", 0.1263, 0.3256, 0.964], ["Ta", 0.9619, 0.6069, 0.9326], ["O", 0.6522, 0.2008, 0.8141], ["O", 0.6844, 0.3533, 0.6438], ["Ta", 0.57, 0.6166, 0.7096], ["Ta", 0.3184, 0.9996, 0.9463], ["Be", 0.6832, 0.5152, 0.6545], ["O", 0.2234, 0.0702, 0.7914], ["O", 0.5315, 0.5136, 0.64], ["O", 0.6035, 0.6295, 0.9162], ["O", 0.5931, 0.7942, 0.6938], ["Be", 0.1565, 0.5903, 0.7415], ["Be", 0.4199, 0.3373, 0.8766], ["O", 0.819, 0.8085, 0.7958], ["Be", 0.8586, 0.61, 0.7004], ["O", 0.8699, 0.601, 0.7333], ["O", 0.2828, 0.9981, 0.906], ["Ta", 0.5865, 0.1303, 0.7322], ["O", 0.7866, 0.5411, 0.7822], ["Be", 0.0022, 0.7455, 0.6556], ["O", 0.7854, 0.5053, 0.9125], ["Ta", 0.2344, 0.9014, 0.7708], ["O", 0.8485, 0.6527, 0.9627], ["Be", 0.7682, 0.1708, 0.7986], ["O", 0.0397, 0.7886, 0.7933], ["O", 0.0683, 0.2647, 0.6999], ["Ta", 0.8829, 0.7464, 0.7604], ["Be", 0.1099, 0.6022, 0.8511], ["O", 0.5453, 0.5765, 0.8237], ["Ta", 0.7154, 0.9485, 0.7625], ["O", 0.5685, 0.9359, 0.7369], ["Ta", 0.6094, 0.4666, 0.9325], ["O", 0.3458, 0.6836, 0.9637], ["O", 0.9998, 0.5073, 0.9669], ["Ta", 0.3411, 0.0375, 0.672], ["O", 0.1648, 0.8368, 0.9646], ["O", 0.6467, 0.3549, 0.9633], ["O", 0.7343, 0.145, 0.7629], ["O", 0.1775, 0.079, 0.6855], ["Be", 0.1491, 0.7354, 0.7044], ["O", 0.7296, 0.9928, 0.8042], ["O", 0.1726, 0.5933, 0.8196], ["O", 0.312, 0.1625, 0.6395], ["Ta", 0.0992, 0.4422, 0.7917], ["Be", 0.4259, 0.6213, 0.7642], ["O", 0.1523, 0.573, 0.7043], ["Be", 0.9171, 0.3852, 0.887], ["O", 0.7721, 0.296, 0.8729], ["O", 0.0489, 0.9112, 0.7425], ["O", 0.4971, 0.3521, 0.7907], ["O", 0.0369, 0.4984, 0.6408], ["O", 0.636, 0.8203, 0.962], ["Be", 0.4413, 0.8575, 0.8714], ["O", 0.3529, 0.6388, 0.6415], ["O", 0.4968, 0.5005, 0.964], ["Ta", 0.1739, 0.39, 0.8936], ["O", 0.9677, 0.4153, 0.9193], ["Be", 0.4165, 0.5515, 0.6554], ["O", 0.9141, 0.0597, 0.7477], ["O", 0.4074, 0.0607, 0.7523], ["O", 0.2628, 0.5654, 0.7623], ["O", 0.6741, 0.3299, 0.7472], ["Ta", 0.066, 0.4195, 0.6775], ["Be", 0.5221, 0.4263, 0.8226], ["Ta", 0.628, 0.7754, 0.8217], ["O", 0.2844, 0.8744, 0.6926], ["O", 0.4963, 0.025, 0.8661], ["O", 0.1628, 0.317, 0.6434], ["O", 0.8059, 0.1583, 0.6434], ["Be", 0.1564, 0.148, 0.6533], ["O", 0.3288, 0.1599, 0.9646], ["Be", 0.8486, 0.4737, 0.7551], ["O", 0.1811, 0.7532, 0.7422], ["Ta", 0.0549, 0.0948, 0.7173], ["O", 0.4811, 0.0028, 0.9629], ["O", 0.882, 0.9847, 0.6911], ["Ta", 0.1326, 0.8298, 0.8849], ["Ta", 0.6039, 0.2082, 0.8521], ["O", 0.549, 0.7572, 0.7809], ["O", 0.0658, 0.4539, 0.8687], ["O", 0.8797, 0.3686, 0.6857], ["Ta", 0.4851, 0.7033, 0.9324], ["O", 0.1514, 0.8449, 0.6402], ["O", 0.6809, 0.1125, 0.6918], ["Ta", 0.7203, 0.9688, 0.6743], ["O", 0.1449, 0.693, 0.912], ["O", 0.0045, 0.7048, 0.687], ["Be", 0.973, 0.3523, 0.9508], ["O", 0.0179, 0.0324, 0.9623], ["O", 0.2902, 0.3542, 0.8691], ["Be", 0.3186, 0.7633, 0.8267], ["O", 0.4817, 0.1653, 0.6979], ["O", 0.2365, 0.2212, 0.7386], ["O", 0.2072, 0.3368, 0.7956], ["O", 0.6812, 0.8585, 0.6392], ["O", 0.4795, 0.82, 0.9036], ["O", 0.4051, 0.5128, 0.688], ["O", 0.015, 0.0248, 0.6389], ["Be", 0.6444, 0.4022, 0.7746], ["O", 0.3121, 0.528, 0.9172], ["O", 0.9763, 0.7808, 0.9094], ["O", 0.3231, 0.858, 0.7995]]}, "structure_after_r2scan": {"lattice_angstrom": [[9.228, 5.328, 0.0], [-9.228, 5.328, 0.0], [0.0, 0.0, 45.313]], "sites_fractional": [["Si", 0.0067, 0.4994, 0.6051], ["Si", 0.1649, 0.8329, 0.6048], ["Si", 0.0016, 0.0039, 0.6042], ["Si", 0.1658, 0.3336, 0.606], ["Si", 0.3414, 0.6627, 0.6073], ["Si", 0.3312, 0.1634, 0.6044], ["Si", 0.5062, 0.5013, 0.6038], ["Si", 0.67, 0.838, 0.6036], ["Si", 0.4951, 0.9983, 0.6053], ["Si", 0.6694, 0.3349, 0.6042], ["Si", 0.8373, 0.6674, 0.6039], ["Si", 0.8336, 0.1709, 0.6059], ["C", 0.1728, 0.6678, 0.5926], ["C", 0.3314, 0.9984, 0.5905], ["C", 0.1689, 0.1698, 0.5908], ["C", 0.3356, 0.4969, 0.5913], ["C", 0.5005, 0.834, 0.5917], ["C", 0.5011, 0.3317, 0.5914], ["C", 0.6707, 0.6699, 0.5907], ["C", 0.8354, 0.0049, 0.5911], ["C", 0.6648, 0.1655, 0.5919], ["C", 0.8377, 0.5002, 0.5908], ["C", 0.0001, 0.8346, 0.5906], ["C", 0.0008, 0.3324, 0.5908], ["Si", 0.1683, 0.6669, 0.5501], ["Si", 0.3326, 0.9993, 0.5491], ["Si", 0.1672, 0.1678, 0.5493], ["Si", 0.3332, 0.499, 0.5496], ["Si", 0.4993, 0.8331, 0.5497], ["Si", 0.4996, 0.3325, 0.5493], ["Si", 0.6675, 0.6675, 0.5491], ["Si", 0.8339, 0.0015, 0.5493], ["Si", 0.6663, 0.1662, 0.5496], ["Si", 0.8346, 0.4999, 0.5492], ["Si", 0.9998, 0.8334, 0.5491], ["Si", 0.0, 0.3328, 0.5494], ["C", 0.1667, 0.5, 0.5354], ["C", 0.3333, 0.8333, 0.5354], ["C", 0.1667, 1.0, 0.5354], ["C", 0.3333, 0.3333, 0.5354], ["C", 0.5, 0.6667, 0.5354], ["C", 0.5, 0.1667, 0.5354], ["C", 0.6667, 0.5, 0.5354], ["C", 0.8333, 0.8333, 0.5354], ["C", 0.6667, 1.0, 0.5354], ["C", 0.8333, 0.3333, 0.5354], ["C", 0.0, 0.6667, 0.5354], ["C", 0.0, 0.1667, 0.5354], ["Si", 0.1667, 0.5, 0.4936], ["Si", 0.3333, 0.8333, 0.4936], ["Si", 0.1667, 1.0, 0.4936], ["Si", 0.3333, 0.3333, 0.4936], ["Si", 0.5, 0.6667, 0.4936], ["Si", 0.5, 0.1667, 0.4936], ["Si", 0.6667, 0.5, 0.4936], ["Si", 0.8333, 0.8333, 0.4936], ["Si", 0.6667, 1.0, 0.4936], ["Si", 0.8333, 0.3333, 0.4936], ["Si", 0.0, 0.6667, 0.4936], ["Si", 0.0, 0.1667, 0.4936], ["C", 0.1667, 0.6667, 0.4797], ["C", 0.3333, 0.0, 0.4797], ["C", 0.1667, 0.1667, 0.4797], ["C", 0.3333, 0.5, 0.4797], ["C", 0.5, 0.8333, 0.4797], ["C", 0.5, 0.3333, 0.4797], ["C", 0.6667, 0.6667, 0.4797], ["C", 0.8333, 0.0, 0.4797], ["C", 0.6667, 0.1667, 0.4797], ["C", 0.8333, 0.5, 0.4797], ["C", 0.0, 0.8333, 0.4797], ["C", 0.0, 0.3333, 0.4797], ["Si", 0.1667, 0.6667, 0.4381], ["Si", 0.3333, 0.0, 0.4381], ["Si", 0.1667, 0.1667, 0.4381], ["Si", 0.3333, 0.5, 0.4381], ["Si", 0.5, 0.8333, 0.4381], ["Si", 0.5, 0.3333, 0.4381], ["Si", 0.6667, 0.6667, 0.4381], ["Si", 0.8333, 0.0, 0.4381], ["Si", 0.6667, 0.1667, 0.4381], ["Si", 0.8333, 0.5, 0.4381], ["Si", 0.0, 0.8333, 0.4381], ["Si", 0.0, 0.3333, 0.4381], ["C", 1.0, 0.5, 0.4243], ["C", 0.1667, 0.8333, 0.4243], ["C", 0.0, 0.0, 0.4243], ["C", 0.1667, 0.3333, 0.4243], ["C", 0.3333, 0.6667, 0.4243], ["C", 0.3333, 0.1667, 0.4243], ["C", 0.5, 0.5, 0.4243], ["C", 0.6667, 0.8333, 0.4243], ["C", 0.5, 1.0, 0.4243], ["C", 0.6667, 0.3333, 0.4243], ["C", 0.8333, 0.6667, 0.4243], ["C", 0.8333, 0.1667, 0.4243], ["Si", 1.0, 0.5, 0.3825], ["Si", 0.1667, 0.8333, 0.3825], ["Si", 0.0, 0.0, 0.3825], ["Si", 0.1667, 0.3333, 0.3825], ["Si", 0.3333, 0.6667, 0.3825], ["Si", 0.3333, 0.1667, 0.3825], ["Si", 0.5, 0.5, 0.3825], ["Si", 0.6667, 0.8333, 0.3825], ["Si", 0.5, 1.0, 0.3825], ["Si", 0.6667, 0.3333, 0.3825], ["Si", 0.8333, 0.6667, 0.3825], ["Si", 0.8333, 0.1667, 0.3825], ["C", 0.1667, 0.6667, 0.3686], ["C", 0.3333, 0.0, 0.3686], ["C", 0.1667, 0.1667, 0.3686], ["C", 0.3333, 0.5, 0.3686], ["C", 0.5, 0.8333, 0.3686], ["C", 0.5, 0.3333, 0.3686], ["C", 0.6667, 0.6667, 0.3686], ["C", 0.8333, 0.0, 0.3686], ["C", 0.6667, 0.1667, 0.3686], ["C", 0.8333, 0.5, 0.3686], ["C", 0.0, 0.8333, 0.3686], ["C", 0.0, 0.3333, 0.3686], ["H", 0.1667, 0.6667, 0.345], ["H", 0.3333, 0.0, 0.345], ["H", 0.1667, 0.1667, 0.345], ["H", 0.3333, 0.5, 0.345], ["H", 0.5, 0.8333, 0.345], ["H", 0.5, 0.3333, 0.345], ["H", 0.6667, 0.6667, 0.345], ["H", 0.8333, 0.0, 0.345], ["H", 0.6667, 0.1667, 0.345], ["H", 0.8333, 0.5, 0.345], ["H", 0.0, 0.8333, 0.345], ["H", 0.0, 0.3333, 0.345], ["Si", 0.998, 0.4991, 0.0031], ["Si", 0.1636, 0.8317, 0.0018], ["Si", 0.9989, 0.0023, 0.9982], ["Si", 0.1585, 0.3316, 0.9998], ["Si", 0.3334, 0.6661, 0.9992], ["Si", 0.3298, 0.1683, 0.0019], ["Si", 0.4969, 0.4981, 0.9999], ["Si", 0.6627, 0.8303, 0.9976], ["Si", 0.4996, 0.9997, 0.0005], ["Si", 0.6627, 0.3341, 0.9999], ["Si", 0.8353, 0.6623, 0.9982], ["Si", 0.8326, 0.1696, 0.9989], ["C", 0.1673, 0.6676, 0.014], ["C", 0.3318, 1.0, 0.0141], ["C", 0.1641, 0.1676, 0.014], ["C", 0.33, 0.4983, 0.0131], ["C", 0.4991, 0.8334, 0.0133], ["C", 0.4969, 0.3329, 0.0144], ["C", 0.6677, 0.6656, 0.0121], ["C", 0.8297, 0.9986, 0.012], ["C", 0.6641, 0.167, 0.0129], ["C", 0.8303, 0.4981, 0.0145], ["C", 0.9973, 0.8331, 0.0127], ["C", 0.9972, 0.3332, 0.0155], ["Si", 0.1674, 0.6669, 0.0558], ["Si", 0.3332, 0.9999, 0.056], ["Si", 0.166, 0.1672, 0.0555], ["Si", 0.3324, 0.4994, 0.0551], ["Si", 0.5003, 0.8335, 0.0552], ["Si", 0.4994, 0.3334, 0.0558], ["Si", 0.6675, 0.6668, 0.0546], ["Si", 0.8324, 0.9994, 0.0544], ["Si", 0.6665, 0.1667, 0.0551], ["Si", 0.8321, 0.4994, 0.0558], ["Si", 0.9987, 0.8331, 0.0551], ["Si", 0.9994, 0.3328, 0.0561], ["C", 0.1667, 0.5, 0.0693], ["C", 0.3333, 0.8333, 0.0693], ["C", 0.1667, 1.0, 0.0693], ["C", 0.3333, 0.3333, 0.0693], ["C", 0.5, 0.6667, 0.0693], ["C", 0.5, 0.1667, 0.0693], ["C", 0.6667, 0.5, 0.0693], ["C", 0.8333, 0.8333, 0.0693], ["C", 0.6667, 1.0, 0.0693], ["C", 0.8333, 0.3333, 0.0693], ["C", 0.0, 0.6667, 0.0693], ["C", 0.0, 0.1667, 0.0693], ["Si", 0.1667, 0.5, 0.1111], ["Si", 0.3333, 0.8333, 0.1111], ["Si", 0.1667, 1.0, 0.1111], ["Si", 0.3333, 0.3333, 0.1111], ["Si", 0.5, 0.6667, 0.1111], ["Si", 0.5, 0.1667, 0.1111], ["Si", 0.6667, 0.5, 0.1111], ["Si", 0.8333, 0.8333, 0.1111], ["Si", 0.6667, 1.0, 0.1111], ["Si", 0.8333, 0.3333, 0.1111], ["Si", 0.0, 0.6667, 0.1111], ["Si", 0.0, 0.1667, 0.1111], ["C", 0.1667, 0.6667, 0.125], ["C", 0.3333, 0.0, 0.125], ["C", 0.1667, 0.1667, 0.125], ["C", 0.3333, 0.5, 0.125], ["C", 0.5, 0.8333, 0.125], ["C", 0.5, 0.3333, 0.125], ["C", 0.6667, 0.6667, 0.125], ["C", 0.8333, 0.0, 0.125], ["C", 0.6667, 0.1667, 0.125], ["C", 0.8333, 0.5, 0.125], ["C", 0.0, 0.8333, 0.125], ["C", 0.0, 0.3333, 0.125], ["Si", 0.1667, 0.6667, 0.1667], ["Si", 0.3333, 0.0, 0.1667], ["Si", 0.1667, 0.1667, 0.1667], ["Si", 0.3333, 0.5, 0.1667], ["Si", 0.5, 0.8333, 0.1667], ["Si", 0.5, 0.3333, 0.1667], ["Si", 0.6667, 0.6667, 0.1667], ["Si", 0.8333, 0.0, 0.1667], ["Si", 0.6667, 0.1667, 0.1667], ["Si", 0.8333, 0.5, 0.1667], ["Si", 0.0, 0.8333, 0.1667], ["Si", 0.0, 0.3333, 0.1667], ["C", 1.0, 0.5, 0.1805], ["C", 0.1667, 0.8333, 0.1805], ["C", 0.0, 0.0, 0.1805], ["C", 0.1667, 0.3333, 0.1805], ["C", 0.3333, 0.6667, 0.1805], ["C", 0.3333, 0.1667, 0.1805], ["C", 0.5, 0.5, 0.1805], ["C", 0.6667, 0.8333, 0.1805], ["C", 0.5, 1.0, 0.1805], ["C", 0.6667, 0.3333, 0.1805], ["C", 0.8333, 0.6667, 0.1805], ["C", 0.8333, 0.1667, 0.1805], ["Si", 1.0, 0.5, 0.2223], ["Si", 0.1667, 0.8333, 0.2223], ["Si", 0.0, 0.0, 0.2223], ["Si", 0.1667, 0.3333, 0.2223], ["Si", 0.3333, 0.6667, 0.2223], ["Si", 0.3333, 0.1667, 0.2223], ["Si", 0.5, 0.5, 0.2223], ["Si", 0.6667, 0.8333, 0.2223], ["Si", 0.5, 1.0, 0.2223], ["Si", 0.6667, 0.3333, 0.2223], ["Si", 0.8333, 0.6667, 0.2223], ["Si", 0.8333, 0.1667, 0.2223], ["C", 0.1667, 0.6667, 0.2362], ["C", 0.3333, 0.0, 0.2362], ["C", 0.1667, 0.1667, 0.2362], ["C", 0.3333, 0.5, 0.2362], ["C", 0.5, 0.8333, 0.2362], ["C", 0.5, 0.3333, 0.2362], ["C", 0.6667, 0.6667, 0.2362], ["C", 0.8333, 0.0, 0.2362], ["C", 0.6667, 0.1667, 0.2362], ["C", 0.8333, 0.5, 0.2362], ["C", 0.0, 0.8333, 0.2362], ["C", 0.0, 0.3333, 0.2362], ["H", 0.1667, 0.6667, 0.2598], ["H", 0.3333, 0.0, 0.2598], ["H", 0.1667, 0.1667, 0.2598], ["H", 0.3333, 0.5, 0.2598], ["H", 0.5, 0.8333, 0.2598], ["H", 0.5, 0.3333, 0.2598], ["H", 0.6667, 0.6667, 0.2598], ["H", 0.8333, 0.0, 0.2598], ["H", 0.6667, 0.1667, 0.2598], ["H", 0.8333, 0.5, 0.2598], ["H", 0.0, 0.8333, 0.2598], ["H", 0.0, 0.3333, 0.2598], ["O", 0.694, 0.5109, 0.6887], ["Ta", 0.3105, 0.2032, 0.7743], ["O", 0.9443, 0.2338, 0.8037], ["O", 0.4732, 0.2968, 0.9095], ["O", 0.4748, 0.7371, 0.8403], ["O", 0.2527, 0.723, 0.8593], ["O", 0.0935, 0.8876, 0.8499], ["O", 0.8399, 0.6526, 0.6406], ["O", 0.4771, 0.4622, 0.7465], ["O", 0.8468, 0.1952, 0.9639], ["O", 0.0062, 0.4269, 0.7588], ["O", 0.9808, 0.6064, 0.8519], ["O", 0.0734, 0.1932, 0.9135], ["Be", 0.0576, 0.1626, 0.9473], ["O", 0.5131, 0.2755, 0.8511], ["Ta", 0.9419, 0.7358, 0.8302], ["O", 0.7836, 0.7446, 0.8487], ["O", 0.4737, 0.9979, 0.6415], ["Be", 0.7647, 0.2866, 0.6578], ["O", 0.7331, 0.7152, 0.7405], ["O", 0.1225, 0.315, 0.9642], ["Ta", 0.9564, 0.5851, 0.9315], ["O", 0.6737, 0.1612, 0.8146], ["O", 0.6802, 0.3519, 0.6411], ["Ta", 0.5696, 0.5561, 0.7112], ["Ta", 0.324, 0.0004, 0.9459], ["Be", 0.6817, 0.5051, 0.6533], ["O", 0.22, 0.0229, 0.7898], ["O", 0.5335, 0.5107, 0.6401], ["O", 0.6077, 0.6116, 0.916], ["O", 0.5962, 0.7419, 0.6962], ["Be", 0.157, 0.5401, 0.74], ["Be", 0.4254, 0.2943, 0.8772], ["O", 0.8122, 0.7451, 0.7956], ["Be", 0.8605, 0.5264, 0.6981], ["O", 0.8652, 0.5406, 0.7326], ["O", 0.2868, 0.9714, 0.9053], ["Ta", 0.5882, 0.075, 0.7339], ["O", 0.7945, 0.4857, 0.783], ["Be", 0.9991, 0.7189, 0.6569], ["O", 0.7776, 0.4854, 0.9116], ["Ta", 0.2297, 0.851, 0.7694], ["O", 0.8527, 0.6433, 0.9621], ["Be", 0.7778, 0.1164, 0.7984], ["O", 0.0381, 0.7336, 0.7928], ["O", 0.0323, 0.2079, 0.6968], ["Ta", 0.8814, 0.6874, 0.7597], ["Be", 0.1065, 0.555, 0.8507], ["O", 0.5403, 0.5159, 0.8255], ["Ta", 0.7048, 0.8843, 0.7633], ["O", 0.5461, 0.8723, 0.742], ["Ta", 0.6067, 0.4473, 0.9326], ["O", 0.3446, 0.669, 0.9634], ["O", 0.0014, 0.498, 0.967], ["Ta", 0.346, 0.9989, 0.6724], ["O", 0.173, 0.8394, 0.9642], ["O", 0.6476, 0.3455, 0.9641], ["O", 0.7356, 0.0859, 0.7635], ["O", 0.1781, 0.0316, 0.6864], ["Be", 0.1481, 0.6926, 0.7028], ["O", 0.7253, 0.9323, 0.8045], ["O", 0.1731, 0.5382, 0.8197], ["O", 0.3109, 0.1401, 0.6408], ["Ta", 0.1084, 0.3916, 0.7906], ["Be", 0.4239, 0.5553, 0.7644], ["O", 0.1425, 0.5176, 0.7019], ["Be", 0.9173, 0.3462, 0.8884], ["O", 0.7718, 0.2463, 0.8751], ["O", 0.0468, 0.853, 0.7439], ["O", 0.5036, 0.2939, 0.7923], ["O", 0.0198, 0.4915, 0.6411], ["O", 0.6365, 0.81, 0.9618], ["Be", 0.4404, 0.8097, 0.87], ["O", 0.3662, 0.642, 0.642], ["O", 0.4961, 0.4937, 0.9637], ["Ta", 0.187, 0.3582, 0.8926], ["O", 0.9538, 0.3948, 0.9203], ["Be", 0.4194, 0.547, 0.6569], ["O", 0.9041, 0.0003, 0.746], ["O", 0.4034, 0.0186, 0.7526], ["O", 0.2655, 0.5144, 0.7601], ["O", 0.6783, 0.2734, 0.7491], ["Ta", 0.0398, 0.3758, 0.6737], ["Be", 0.5172, 0.366, 0.8234], ["Ta", 0.6253, 0.7142, 0.8226], ["O", 0.2876, 0.8291, 0.6904], ["O", 0.4953, 0.9762, 0.8638], ["O", 0.1558, 0.339, 0.6427], ["O", 0.8278, 0.1929, 0.6426], ["Be", 0.1548, 0.077, 0.6549], ["O", 0.3263, 0.1568, 0.9645], ["Be", 0.8518, 0.42, 0.7553], ["O", 0.1831, 0.7039, 0.7402], ["Ta", 0.0443, 0.0549, 0.7159], ["O", 0.4825, 0.0002, 0.963], ["O", 0.8881, 0.9087, 0.6909], ["Ta", 0.145, 0.7996, 0.8842], ["Ta", 0.6118, 0.1611, 0.8518], ["O", 0.5448, 0.6898, 0.7816], ["O", 0.0658, 0.4125, 0.8701], ["O", 0.856, 0.3632, 0.6858], ["Ta", 0.4859, 0.6797, 0.9335], ["O", 0.1474, 0.8336, 0.6411], ["O", 0.695, 0.0468, 0.6997], ["Ta", 0.726, 0.9134, 0.6789], ["O", 0.1441, 0.6627, 0.9122], ["O", 0.0028, 0.6629, 0.687], ["Be", 0.9718, 0.3411, 0.9518], ["O", 0.0152, 0.0209, 0.963], ["O", 0.2991, 0.3147, 0.8686], ["Be", 0.3165, 0.7113, 0.8256], ["O", 0.4928, 0.1166, 0.6986], ["O", 0.2234, 0.1719, 0.7373], ["O", 0.2303, 0.2973, 0.794], ["O", 0.6808, 0.8566, 0.6396], ["O", 0.4772, 0.7854, 0.903], ["O", 0.4072, 0.4815, 0.6884], ["O", 0.0116, 0.0195, 0.6397], ["Be", 0.6524, 0.3436, 0.7772], ["O", 0.3163, 0.4978, 0.9171], ["O", 0.9816, 0.7556, 0.9063], ["O", 0.3168, 0.8041, 0.7984]]}, "definitions": "The barrier for holes is the channel's valence edge less the insulator's, and that for electrons is the insulator's conduction edge less the channel's. By our own rule, the glass's valence edge passes over one filled level for every 20 anions, which in oxides usually puts it 0.2 to 0.7 eV under the highest, and with nitrogen can put it further. Its conduction edge passes over up to as many empty levels that are spread over fewer than ten atoms.", "run_times": ["r²SCAN and HSE06 on the channel's crystal (8 atoms): 8 s on 16 vCPUs (Intel Xeon).", "melt, quench and vibrations of the glass with PET-MAD, 6 runs (110 atoms): 1,181 to 3,179 s each on 4 vCPUs (AMD EPYC, Intel Xeon).", "r²SCAN relaxation of the glass in the DFT code, 6 runs (110 atoms): 138 to 606 s each on 16 vCPUs (AMD EPYC, Intel Xeon).", "levels of the glass in the DFT code, once with HSE06 and twice with dielectric-dependent PBE0, 6 runs (110 atoms): 315 to 373 s each on 16 vCPUs (AMD EPYC, Intel Xeon).", "melt and quench of the insulator on the channel with PET-MAD, 10 runs (290 atoms): 1,152 to 1,842 s each on 16 vCPUs (AMD EPYC, Intel Xeon).", "r²SCAN relaxation of the stack in the DFT code, 10 runs (386 atoms): 238 to 728 s each on 16 vCPUs (Intel Xeon)."]}